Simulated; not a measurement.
{"formula": "Hf10VSb5", "space_group": "I422", "property": "electric field gradients and quadrupole couplings", "method": {"name": "r²SCAN", "program": "dft", "known_error": "In our tests on 74 crystals, none a known magnet or with a U, 83 quadrupole couplings lay typically 10% from the measured ones, but small ones can be far off, and in four salts with nearly degenerate d orbitals Fe's Mössbauer splittings were mostly 1.6 to 3 times too large."}, "notes": ["The gradients are for atoms at rest. Vzz is the tensor's principal value of largest size. A coupling is the size of eQVzz/h, for the isotope's tabulated quadrupole moment Q (Stone, IAEA, INDC(NDS)-0833, 2021). A site's number counts its element's sites in the structure's order.", "Spin–orbit coupling is left out, which can move the gradients at and beside Hf and Sb. In our tests it moved some heavy elements' by next to nothing, and Bi's in Bi₂Se₃ by over half.", "The remaining notes are on the crystal's structure and ground state.", "r²SCAN can give a metal moments that are too large, or that the real one lacks, and can choose the wrong order."], "caution": "Some of these results are doubtful; see the notes after them.", "structure": {"cell": {"a": 11.017, "c": 5.568}, "sites": [["Hf", "4c", 0, 0.5, 0], ["Hf", "16k", 0.0763, 0.2166, 0.2377], ["V", "2a", 0, 0, 0], ["Sb", "2b", 0, 0, 0.5], ["Sb", "8j", 0.1634, 0.6634, 0.25]], "relaxed_in": "r²SCAN", "starting_structure": "a calculated one from the Materials Project"}, "values": {"sites": {"Hf1": {"Vzz_1e21_V_per_m2": 5.09, "asymmetry": 0.43, "isotope": "177Hf", "quadrupole_coupling_size_MHz": 415, "highest_NQR_line_MHz": 87.1}, "Hf2": {"Vzz_1e21_V_per_m2": -13.7, "asymmetry": 0.3, "isotope": "177Hf", "quadrupole_coupling_size_MHz": 1116, "highest_NQR_line_MHz": 237}, "V": {"Vzz_1e21_V_per_m2": 4.73, "asymmetry": 0.01, "isotope": "51V", "quadrupole_coupling_size_MHz": 5.94, "highest_NQR_line_MHz": 1.27}, "Sb1": {"Vzz_1e21_V_per_m2": -3.84, "asymmetry": 0.02, "Vzz_axis": "along c (towards a neighbouring V)", "isotope": "121Sb", "quadrupole_coupling_size_MHz": 50.4, "highest_NQR_line_MHz": 15.1}, "Sb2": {"Vzz_1e21_V_per_m2": 13.7, "asymmetry": 0.76, "Vzz_axis": "at 62° to its shortest bond (to Hf)", "isotope": "121Sb", "quadrupole_coupling_size_MHz": 180, "highest_NQR_line_MHz": 49.5}}}, "ground_state": {"method": "r²SCAN", "program": "dft", "energy_above_hull_meV_per_atom": 0, "magnetic_order": "antiferromagnetic"}, "notes_on_the_results": {"notes": ["By Löwdin's projections, Sb1's p orbital along the axis of Vzz holds 1.23 electrons, and the two across it 1.22 each on average; Sb2's p orbital along the axis of Vzz holds 1.18 electrons, and the two across it 1.24 each on average. These counts move charge from anions to cations, so they compare only between sites with like neighbours, and to about 0.03 electron. In our tests an imbalance of under 0.2 electron followed the gradient poorly.", "At Hf1, Hf2 and V, a coarser mesh of k-points may change the gradient by up to a quarter, or by 0.04 × 10²¹ V/m² where it is small.", "The gradients are those of the magnetic state, whose order, uneven filling of the orbitals or slight distortion can give a site a gradient or an asymmetry that the structure's symmetry forbids. Where it makes a site's atoms differ, the largest is given. Vzz runs from +4.83 to +5.09 at Hf1. An NQR line leaves out the hyperfine field of that order, which would split it."]}, "run_times": {"this_property": ["r²SCAN single point with electric field gradients, 2 runs (32 atoms, spin-polarised): 13 min (192 k-points) and 19 min (98 k-points) on 16 vCPUs.", "r²SCAN single point (32 atoms, 144 k-points, spin-polarised): 17 min on 16 vCPUs (AMD EPYC).", "Together these used 13 vCPU-hours."]}}